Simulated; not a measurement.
{"formula": "LiAcPH", "space_group": "P4/nmm", "property": "spin–orbit splittings at the band edges", "method": {"name": "r²SCAN with spin–orbit coupling", "program": "dft", "known_error": "In our tests on 11 semiconductors with no atom heavier than tellurium, r²SCAN's split-off energies were typically 5% under the measured ones (in Carrier and Wei, arXiv:cond-mat/0403409), while its gaps are usually too narrow, and its spin splittings have had only one test against measurement (Sakano et al., arXiv:1205.3005)."}, "notes": ["The bands, and so the gap, were made self-consistent with spin–orbit coupling, with no atom moved.", "The crystal has an inversion, which with time reversal keeps every level twofold, so no band's spins are split."], "values": {"r²SCAN_gap_without_the_coupling_eV": 1.02, "r²SCAN_gap_with_the_coupling_eV": 1.03, "valence_top_at": "Z", "conduction_bottom_at": "Γ", "valence_spin_splitting_meV": 0, "valence_spin_splitting_coefficient_α_eV_Å": 0, "conduction_spin_splitting_meV": 0, "conduction_spin_splitting_coefficient_α_eV_Å": 0}, "structure": {"origin_choice": 2, "cell": {"a": 4.142, "c": 8.643}, "sites": [["Li", "2a", 0.75, 0.25, 0], ["Ac", "2c", 0.25, 0.25, 0.3208], ["P", "2c", 0.25, 0.25, 0.8209], ["H", "2b", 0.75, 0.25, 0.5]], "relaxed_in": "r²SCAN", "starting_structure": "a calculated one from the Alexandria database"}, "ground_state": {"method": "r²SCAN", "program": "dft", "energy_above_hull_meV_per_atom": 0, "magnetic_order": "none"}, "notes_on_the_results": {"notes": ["Without the coupling, the valence edge at Z has three levels within 90 meV. With it, the second pair of levels there lies 13 meV lower than the first, and the third 203 meV lower. The closest fit to one threefold level has a split-off energy of 186 meV. That doesn't count as a value, since the fit misses one of the levels by 28 meV.", "Without the coupling, the conduction edge isn't a threefold level that lies clear of the other bands, so it gets no split-off energy.", "The remaining notes are on the crystal's structure and ground state.", "At its size, the gap in r²SCAN is typically 20 to 40% too narrow, by our tests, and can be under half the real one."]}, "run_times": {"this_property": ["r²SCAN+SOC single point with band energies (8 atoms, 64 k-points, with a search for the band edges over many further k-points): 46 s on 16 vCPUs (Intel Xeon)."]}}